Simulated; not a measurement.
{"formula": "GaSb", "crystal": "GaSb", "space_group": "F-43m", "property": "how much a point defect lowers the lattice thermal conductivity", "of": {"defect": "Sn on Ga's site", "site": "4a (0, 0, 0)", "charge": 1, "unpaired_electrons": 0, "guest's_distance_from_that_site_in_r²SCAN_Å": 0.0, "masses_amu": {"Sn": 118.7, "Ga": 69.7}, "1e20_per_cm3_as_percent_of_the_atoms": 0.29}, "series": ["Defects on Ga's site in GaSb, at a charge of +1, as scatterers of heat", "Sn on Ga's site in GaSb, at each charge, as a scatterer of heat", "Sn on Ga's site in different crystals, at a charge of +1, as a scatterer of heat"], "method": {"programs": "VASP 6.6.1 for the forces, phono3py 4.13 for three-phonon scattering and the Boltzmann equation, FourPhonon 1.3 for four-phonon scattering, and our own scripts for the sum over the three lowest branches, isotope scattering (by Tamura's formula), relaxations, force constants and T-matrix", "steps": ["The defect's spin and starting structure were taken from a separate search of ours in VASP, among several structures. By that search's energies in r²SCAN+rVV10, set against HSE06's band edges, this is its stable charge for Fermi levels from 0 to 0.88 eV above the valence-band top, in a gap of 0.88 eV.", "It was relaxed in r²SCAN in supercells of 64 and 216 sites, and from r²SCAN's structure in HSE06 and in PBEsol in 64, each at that method's own lattice constants, in a uniform background charge. Since one k-point can distort a defect in the small supercell, r²SCAN relaxed it there with 4 symmetric ones, and the force that one alone then leaves was taken out of the other two methods' relaxations. Its distances and stretching constants are given for the large supercell in r²SCAN, and for the small one in the other two.", "In each of those, force constants were calculated for the guest and its first neighbours, and for any far-moved or spin-bearing atoms and their neighbours, by moves of ±0.02 Å, with symmetry used for equivalent atoms. In r²SCAN's small supercell that was done for the nearest 17 atoms, out to about the second neighbours, and every method takes the outer ones' part from there. HSE06 and PBEsol take the change from the small supercell to the large one from r²SCAN. Further out, to about 12 Å, the change in the force constants comes from the defect's strain and the pure crystal's third-order constants.", "Each phonon's rate of scattering is the T-matrix's, which holds to all orders for one defect in an endless crystal (after Mingo and others, 2010). It's averaged over the defect's orientations, multiplied by the concentration, and added to the phonon's other rates. A rate that is given for a frequency is a weighted mean over the phonons within about 12% of it, each scaled to it as the fourth power (or within about 20% and as the square, for the pure crystal's). So near a sharp resonance it can be far from the rate at that very frequency. Mass and bonds interfere, so their separate parts don't add up to the whole. A resonance here is a frequency at which one scattering channel's phase shift rises through an odd multiple of π/2, where that channel scatters as strongly as it can. It may be sharp or very broad, and is counted only if the shift goes on by at least 0.1π before it falls back. The shifts are found with the crystal's spectrum smoothed over about 0.2% of its highest frequency, so a resonance that needs a sharper feature of that spectrum, such as a flat band's edge, isn't counted. In 200 tests on coarser grids of frequencies and wavevectors, 96% gave the same result within 3%. In the others the lowest resonance moved by up to 60%, or was found on only one grid.", "The pure crystal was relaxed in each method, at 0 K and with no thermal expansion. HSE06's was relaxed in r²SCAN with the hybrid's change in the forces and stress added, as found in a supercell of 64 atoms.", "Its harmonic force constants come from moving each atom by ±0.02 Å, in r²SCAN in a supercell of 216 atoms. HSE06's and PBEsol's are those, plus the method's own difference from r²SCAN in 64 atoms. Each supercell has one k-point, away from Γ, and a cutoff of 420 eV. The host's Ga has its d shell in the PAW core. The dipoles' long-range part has VASP's Born charges in PBEsol, and the electronic permittivity in r²SCAN from our DFT code. It's multiplied by 1.07 in HSE06 and 0.92 in PBEsol, as fitted to their distant force constants.", "Its third- and fourth-order constants were fitted to the forces in small, randomly shaken supercells, in r²SCAN and in PBEsol. HSE06 has no fit of its own. It takes r²SCAN's, with the third order multiplied by 1.07, the ratio of the two methods' cubic forces in one shaken supercell.", "The conductivity is the lattice's alone, with three-phonon, four-phonon and natural isotope scattering, and is a mean over directions unless one is named. Relaxation times were summed over a mesh of 29,791 wavevectors, except in the three lowest branches, which our own script summed over 6,000 distinct ones that crowd towards Γ. There the three- and four-phonon rates are interpolated, with the three-phonon ones near Γ calculated on meshes two and four times as fine. For longer waves than were calculated, both are taken to fall as the square of the frequency. What the full solution of the Boltzmann equation adds to the relaxation times' result was taken from a mesh of 9,261 wavevectors, and the tunnelling between branches was added."], "known_error": "This method missed our pass mark against measurements at 300 K. For 11 impurities that give few free carriers, r²SCAN's added thermal resistivity is typically off by a factor of 1.6, either way, where the mark was 1.5. The worst three are off by 2.5 to 3, and the conductivity itself typically by 22%. Of 21 pairs of their samples that differ clearly, 15 are in the right order. A twelfth impurity gave no result. It's much worse for dopants that give free carriers. For five in Si, 3C-SiC and GaN, the measured added resistivity is typically four times r²SCAN's, and can be far more, probably because the carriers' own scattering is left out. So these values aren't those of a crystal with that many free carriers. The change in the force constants is cut off beyond the nearest atoms, in every method alike. Against r²SCAN's own forces for a frozen sound wave, on ten dopants, that put the bonds' part of the scattering off by about 10% in the middle of the acoustic band, and by a typical factor of 1.5 (2.7 at worst) at the lowest frequencies tested, either way. Against published calculations of 12 defects, r²SCAN's added resistivity is within 40% for nine. For three shallow dopants it's about two to four times smaller than theirs, which we haven't explained."}, "results": {"r²SCAN": {"mean_conductivity_at_300_K_without_free_carriers_W_per_m_K": {"pure": 36.0, "1e17 per cm³": 36.0, "1e18 per cm³": 35.9, "1e19 per cm³": 34.9, "1e20 per cm³": 28.9, "1e21 per cm³": 15.5}, "defects_per_cm3_that_lower_it_by": {"a tenth": 4e+19, "half": 6.5e+20}, "with_1e20_defects_per_cm3": {"fall_at_300_K_percent": 20, "added_thermal_resistivity_at_300_K_m_K_per_kW": 6.9, "conductivity_at_300_K_with_part_of_the_scattering_W_per_m_K": {"the change of mass alone": 30.8, "the change of the bonds alone": 33.4}, "other_conductivities_W_per_m_K": {"at 200 K": {"pure": 58.8, "with_defects": 42.7}, "at 400 K": {"pure": 25.2, "with_defects": 21.5}, "at 600 K": {"pure": 15.2, "with_defects": 13.7}, "with boundaries that limit free paths to 20 nm, at 300 K": {"pure": 4.6, "with_defects": 4.18}, "with boundaries that limit free paths to 100 nm, at 300 K": {"pure": 11.0, "with_defects": 9.33}, "with boundaries that limit free paths to 1000 nm, at 300 K": {"pure": 23.4, "with_defects": 18.8}}, "below_which_half_of_the_heat_is_carried_by_relaxation_times_at_300_K": {"frequency_THz": {"pure": 1.2}, "free_path_nm": {"pure": 530}}, "mean_scattering_rates_of_phonons_at_300_K_per_ns": {"0.5 THz": {"by_the_defects": 0.015, "by_their_mass_alone": 0.01, "by_their_bonds_alone": 0.0046, "in_the_pure_crystal": 1.8}, "1 THz": {"by_the_defects": 0.47, "by_their_mass_alone": 0.29, "by_their_bonds_alone": 0.11, "in_the_pure_crystal": 2.5}, "1.5 THz": {"by_the_defects": 12, "by_their_mass_alone": 6.5, "by_their_bonds_alone": 3.0, "in_the_pure_crystal": 15}, "2 THz": {"by_the_defects": 15, "by_their_mass_alone": 7.1, "by_their_bonds_alone": 7.6, "in_the_pure_crystal": 44}, "3 THz": {"by_the_defects": 1.5, "by_their_mass_alone": 0.95, "by_their_bonds_alone": 0.27, "in_the_pure_crystal": 50}}}, "lowest_resonance": "none up to 3.3 THz, below which over 90% of the pure crystal's heat is carried", "the_guest's_neighbours": [{"to": "4 Sb", "distance_Å": 2.81, "stretching_constant_eV_per_Å2": 5.7}], "Ga's_neighbours_in_the_pure_crystal": [{"to": "4 Sb", "distance_Å": 2.66, "stretching_constant_eV_per_Å2": 5.1}], "principal_stiffnesses_against_moving_that_atom_alone_eV_per_Å2": {"Sn": [9.2, 9.2, 9.2], "Ga in the pure crystal": [7.9, 7.9, 7.9]}}, "PBEsol": {"mean_conductivity_at_300_K_without_free_carriers_W_per_m_K": {"pure": 29.6, "1e17 per cm³": 29.6, "1e18 per cm³": 29.5, "1e19 per cm³": 28.7, "1e20 per cm³": 23.5, "1e21 per cm³": 13.1}, "defects_per_cm3_that_lower_it_by": {"a tenth": 3.8e+19, "half": 6.8e+20}, "with_1e20_defects_per_cm3": {"fall_at_300_K_percent": 20, "added_thermal_resistivity_at_300_K_m_K_per_kW": 8.7, "conductivity_at_300_K_with_part_of_the_scattering_W_per_m_K": {"the change of mass alone": 25.2, "the change of the bonds alone": 27.4}, "other_conductivities_W_per_m_K": {"at 200 K": {"pure": 49.8, "with_defects": 35.4}, "at 400 K": {"pure": 20.4, "with_defects": 17.3}, "at 600 K": {"pure": 11.8, "with_defects": 10.7}, "with boundaries that limit free paths to 20 nm, at 300 K": {"pure": 4.13, "with_defects": 3.78}, "with boundaries that limit free paths to 100 nm, at 300 K": {"pure": 9.46, "with_defects": 8.06}, "with boundaries that limit free paths to 1000 nm, at 300 K": {"pure": 19.6, "with_defects": 15.6}}, "below_which_half_of_the_heat_is_carried_by_relaxation_times_at_300_K": {"frequency_THz": {"pure": 1.2}, "free_path_nm": {"pure": 420}}, "mean_scattering_rates_of_phonons_at_300_K_per_ns": {"0.5 THz": {"by_the_defects": 0.019, "by_their_mass_alone": 0.012, "by_their_bonds_alone": 0.006, "in_the_pure_crystal": 1.9}, "1 THz": {"by_the_defects": 0.74, "by_their_mass_alone": 0.45, "by_their_bonds_alone": 0.17, "in_the_pure_crystal": 3.7}, "1.5 THz": {"by_the_defects": 22, "by_their_mass_alone": 9.0, "by_their_bonds_alone": 9.9, "in_the_pure_crystal": 24}, "2 THz": {"by_the_defects": 11, "by_their_mass_alone": 5.6, "by_their_bonds_alone": 4.7, "in_the_pure_crystal": 53}, "3 THz": {"by_the_defects": 2.1, "by_their_mass_alone": 1.2, "by_their_bonds_alone": 0.47, "in_the_pure_crystal": 98}}}, "lowest_resonance": "none up to 2.6 THz, below which over 90% of the pure crystal's heat is carried", "the_guest's_neighbours": [{"to": "4 Sb", "distance_Å": 2.81, "stretching_constant_eV_per_Å2": 5.6}], "Ga's_neighbours_in_the_pure_crystal": [{"to": "4 Sb", "distance_Å": 2.65, "stretching_constant_eV_per_Å2": 5.1}], "principal_stiffnesses_against_moving_that_atom_alone_eV_per_Å2": {"Sn": [8.7, 8.7, 8.7], "Ga in the pure crystal": [7.7, 7.7, 7.7]}}}, "structure": {"host": {"cell_in_Å": {"r²SCAN": {"a": 6.136}, "PBEsol": {"a": 6.127}}, "sites_in_r²SCAN": [["Ga", "4a", 0.0, 0.0, 0.0], ["Sb", "4c", 0.25, 0.25, 0.25]], "starting_structure": "a calculated one from the Materials Project"}, "the_guest's_place_in_r²SCAN_as_fractions_of_the_cell": [0.0, 0.0, 0.0], "nearby_atoms_in_r²SCAN_in_Å_from_the_guest_with_x_along_a_and_y_in_the_plane_of_a_and_b": [["Sn", 0.0, 0.0, 0.0], ["Sb", 1.62, 1.62, 1.63], ["Sb", -1.62, -1.62, 1.63], ["Sb", -1.62, 1.62, -1.62], ["Sb", 1.62, -1.62, -1.62], ["Ga", 3.11, 3.11, -0.03], ["Ga", -3.11, -3.11, -0.03], ["Ga", -3.11, -0.03, -3.11], ["Ga", 0.03, 3.11, -3.11], ["Ga", 3.11, -0.03, 3.11], ["Ga", 0.03, -3.11, 3.11], ["Ga", 3.11, -3.11, 0.03], ["Ga", -0.03, -3.11, -3.11], ["Ga", 3.11, 0.03, -3.11], ["Ga", -3.11, 3.11, 0.03], ["Ga", -3.11, 0.03, 3.11], ["Ga", -0.03, 3.11, 3.11]]}, "notes": {"on all the methods": ["These values are for this defect alone, spread at random, with no clusters or precipitates. The higher concentrations may be far more than the crystal can dissolve.", "A charged defect comes with free carriers or with other defects that balance its charge, and their own scattering is left out, as is any heat that carriers conduct. For a shallow dopant, the free carriers can scatter more than the dopant does.", "The charge's pull on the ions is included only within the supercell. In 16 tests in r²SCAN, carrying it on to 11 Å by Coulomb's law typically raised the added resistivity by about 10% (from −4 to +21%), so it's probably a little low here, unless other charges screen that pull. The rates at the lowest frequencies typically rose by half, and at most nearly threefold, while some others fell. In 56 more tests it moved the lowest resonance by over 10% in about a tenth, and at most by a factor of two.", "Spin–orbit coupling is left out.", "In r²SCAN, the added resistivity at 1e20 per cm³ changes by 1.1% without the finest mesh of wavevectors, by relaxation times, and by 14% if the second neighbours' own force constants come from the strain alone.", "The pure crystal's band gap closes, or nearly so, at Γ in PBEsol. The supercells' k-points avoid Γ, and have a gap.", "The pure crystal's own force constants and scattering rates were calculated once beforehand, in 258 core-hours, which the runs below leave out.", "VASP prints its BRMIX warning once in a charged cell's first, rough run, since that starts from neutral atoms' density. That one is harmless."], "on r²SCAN": ["Left free, it lost some of the symmetry of r²SCAN's structure in the small supercell, but gained under 1 meV by that. The single k-point lacks that symmetry too and is the likely cause, so it was relaxed again with the symmetry held, and that is the structure used."]}, "run_times": ["r²SCAN relaxation in VASP, 3 runs (64 to 216 atoms): 414 to 1,734 s each on 32 vCPUs (AMD EPYC).", "r²SCAN relaxation in VASP (64 atoms): 117 s on 16 vCPUs (AMD EPYC).", "r²SCAN force constants in VASP (64 atoms): 683 s on 16 vCPUs (Intel Xeon).", "the change in the force constants, and the supercell's stability, 4 runs: 1 to 2 s each on 4 vCPUs (AMD EPYC, Intel Xeon).", "r²SCAN force constants in VASP, 2 runs (216 atoms): 2,051 to 2,107 s each on 32 vCPUs (AMD EPYC).", "the T-matrix, and the Boltzmann equation in phono3py, 3 runs: 292 to 340 s each on 16 vCPUs (AMD EPYC, Intel Xeon).", "the scattering's phase shifts, for any resonances, 3 runs: 67 to 77 s each on 16 vCPUs (AMD EPYC).", "HSE06 relaxation in VASP (64 atoms): 827 s on 16 vCPUs (AMD EPYC).", "HSE06 force constants in VASP (64 atoms): 1,392 s on 16 vCPUs (Intel Xeon).", "PBEsol relaxation in VASP (64 atoms): 75 s on 16 vCPUs (AMD EPYC).", "PBEsol force constants in VASP (64 atoms): 227 s on 16 vCPUs (AMD EPYC)."]}